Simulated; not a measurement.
{"formula": "Sr3In2P4", "space_group": "Pnnm", "property": "dielectric response", "method": {"name": "r²SCAN perturbation theory for the field, and r²SCAN+rVV10 finite displacements for the vibrations, at 0 K", "program": "dft", "known_error": "In our tests against measurements, in r²SCAN, electronic permittivities of main-group and closed-shell compounds were typically 4% too high (65 crystals), and static ones under 20 were 4% off (85, mostly measured at room temperature)."}, "notes": ["In our tests on crystals that have gaps under 1.5 eV and no Pb or Bi, the electronic permittivity was up to 40% off.", "The indices and the reflectance, at normal incidence, hold well below the gap and above the vibrations, and the polarisability is by Clausius and Mossotti's relation. A single permittivity is a mean over directions, and the single index and the reflectance follow from the mean electronic permittivity. The principal indices are listed lowest first, and the birefringence is their spread.", "Tensors have x along a and y in the plane of a and b, and a Born tensor is that of the atom at its site's listed position, with a row for each direction of the field. An element's sites are numbered in the structure's order.", "The listed frequencies are harmonic, at Γ and transverse, with each degenerate set given once. Stability away from Γ wasn't calculated."], "caution": "Some of these results are doubtful; see the notes after them.", "structure": {"cell": {"a": 6.849, "b": 16.289, "c": 4.297}, "sites": [["Sr", "2a", 0, 0, 0], ["Sr", "4g", 0.2883, 0.1985, 0], ["In", "4g", 0.1341, 0.4146, 0], ["P", "4g", 0.2388, 0.5676, 0], ["P", "4g", 0.2453, 0.8339, 0]], "relaxed_in": "r²SCAN+rVV10", "starting_structure": "a calculated one from the Materials Project"}, "values": {"static_permittivity": 15.7, "electronic_permittivity": 8.45, "ionic_permittivity": 7.2, "refractive_index": 2.91, "principal_refractive_indices": [2.809, 2.92, 2.989], "birefringence": 0.18, "reflectance_below_the_gap": 0.238, "electronic_polarisability_Å3_per_formula_unit": 40.8, "static_permittivity_tensor": [[17.4, 0, 0], [0, 14.8, 0], [0, 0, 14.8]], "electronic_permittivity_tensor": [[7.89, 0, 0], [0, 8.52, 0], [0, 0, 8.94]], "born_charges_e": [{"site": "Sr1", "mean": 2.2, "tensor": [[2.96, -0.01, 0], [-0.09, 1.5, 0], [0, 0, 2.15]]}, {"site": "Sr2", "mean": 2.5, "tensor": [[2.01, -0.5, 0], [-0.16, 3.18, 0], [0, 0, 2.3]]}, {"site": "In", "mean": 2.38, "tensor": [[2.13, -0.24, 0], [-0.36, 2.2, 0], [0, 0, 2.79]]}, {"site": "P1", "mean": -2.88, "tensor": [[-3.08, 0.02, 0], [0.31, -3.04, 0], [0, 0, -2.51]]}, {"site": "P2", "mean": -3.1, "tensor": [[-2.54, -0.2, 0], [-0.12, -3.1, 0], [0, 0, -3.66]]}], "infrared_active_frequencies_cm-1": [40, 62, 89, 91, 105, 107, 115, 118, 120, 143, 160, 166, 174, 177, 224, 244, 252, 257, 275, 282, 301, 324], "permittivity_that_each_adds": [0.0, 0.85, 0.18, 0.0, 0.01, 0.03, 0.03, 0.04, 0.02, 0.04, 1.21, 0.54, 0.1, 0.24, 0.94, 1.18, 0.96, 0.31, 0.05, 0.24, 0.16, 0.05], "other_optical_frequencies_cm-1": [56, 59, 60, 73, 88, 91, 96, 99, 101, 107, 109, 117, 120, 135, 143, 170, 176, 212, 212, 223, 253, 255, 255, 258, 279, 294, 302, 309, 310], "highest_polar_longitudinal_frequency_cm-1": 332}, "ground_state": {"method": "r²SCAN+rVV10", "program": "dft", "energy_above_hull_meV_per_atom": 0, "magnetic_order": "none"}, "notes_on_the_results": {"notes": ["The least direct gap is only 0.98 eV in r²SCAN, whose gaps are usually too narrow, so the electronic permittivity and the figures that follow from it may be too large. In our tests r²SCAN's ε∞ was 7% above measurement in GaAs, but 29% in Cu₂O, whose band edge has d states.", "Of the 7.20 that the ions add to the mean permittivity, 1.21 comes from the vibration at 160 cm⁻¹ (kinetic energy 52% Sr and 46% P), 1.18 from that at 244 cm⁻¹ (82% P and 15% In) and 0.96 from that at 252 cm⁻¹ (89% P). The lowest vibration that adds 0.1 or more is at 62 cm⁻¹ (78% Sr and 16% In), and adds 0.85. The polar vibrations' mean frequency, weighted by what each adds and taken over inverse squares, is 135 cm⁻¹.", "The lowest optical vibration's kinetic energy is 53% In, 25% Sr and 22% P, and the highest one's 85% P and 10% In.", "The structure's symmetry forbids piezoelectricity.", "The remaining notes are on the crystal's structure and ground state.", "Learned potentials relaxed some other structures of this formula and put them higher, and DFT didn't calculate them, so one may still be lower.", "At its size, the gap in r²SCAN+rVV10 is typically 20 to 40% too narrow, by our tests, and can be under half the real one."]}, "run_times": {"this_property": ["r²SCAN+rVV10 finite-difference Γ-point phonons with their ground state (18 atoms, 48 k-points): 2.0 min on 16 vCPUs (AMD EPYC).", "r²SCAN DFPT permittivity and Born charges with their ground state (18 atoms, 48 k-points, 234-point k-mesh for the density and further k-points of its own for the field's response): 2.6 min on 16 vCPUs (AMD EPYC).", "Together these used 74 vCPU-minutes."]}}